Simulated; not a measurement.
{"property": "capture of carriers at a defect's level", "host": "zinc-blende InP", "formula": "InP", "space_group": "F-43m", "defect": "Ga on a site of P", "symbol": "Ga_P", "level": "(+4/+3)", "series": ["Capture at the levels of Ga_P in zinc-blende InP", "Capture at the (+4/+3) level of Ga_P in zinc-blende InP, alone and with a neighbouring defect", "Capture at the (+4/+3) level of defects on a site of P in zinc-blende InP", "Capture at the (+4/+3) level of Ga on an anion's site, in several hosts"], "method": "Every value is calculated by DFT, and not measured, in our plane-wave PAW DFT code. Each is under its method's name: the screened hybrid HSE06; DD-r²SCAN, which is r²SCAN with a share of 1/ε∞ = 0.103 of unscreened exact exchange; the middle-range hybrid HISS; or plain r²SCAN, whose gap is too narrow. The cell has 216 sites, on r²SCAN's lattice, with one mean-value k-point and smooth cutoffs centred on 300 eV (HSE06 and HISS) and 360 eV (DD-r²SCAN and r²SCAN). Each charge's start came from a search of many sites, shapes and spins in r²SCAN and HSE06, on an earlier build. HSE06 relaxed those starts. To find two states that a downhill path joins, one charge's structure is then given the other charge and relaxed. Each method relaxed both states at those spins, and followed each along the line through the minima, with closed shells kept unpolarised. Lower electronic states were searched for at both minima's structures, and not at the other points. The points take a looser SCF tolerance than the default, which moved a test's energy by under 0.2 meV. Where the carrier leaves its orbital on the defect, the difference of the two curves is extended as a straight line. Levels have Kumagai and Oba's correction (Phys. Rev. B 89, 195205), and count from that method's own band edges. The ions beyond the cell are added, as a second vibration that a point charge displaces, to the relaxation energies, Huang–Rhys factors, light, barriers and cross-sections. Cross-sections follow Alkauskas, Yan and Van de Walle (Phys. Rev. B 90, 075202), on each method's anharmonic curves. All take HSE06's electron–phonon coupling with the bands within 26 meV of the edge, uncorrected for the cell's charge, and a point charge's Sommerfeld factor at HSE06's harmonic mean mass. That analysis is by our own code. There is no spin–orbit coupling, dispersion term, vibrational entropy or narrowing of the gap by vibrations.", "lab_check": {"result": "This kind missed most of the marks that were set before it was compared with measurements. Only its levels passed. The figures are HSE06's, mostly for Si, Ge and GaN, and no gate oxide or silicon nitride was checked.", "levels": "Passed in HSE06 and DD-r²SCAN, and missed in the other two. 55 of 57 were found, and missed by 0.13 eV on average (10% of the gap), and by up to 0.67. DD-r²SCAN's missed by 0.13, HISS's by 0.18 and r²SCAN's by 0.28. Differences within a host missed by 0.14 eV, which is 90% of their mean size, though those over 0.2 eV had the right sign in 93% of pairs. The only three in oxides (Ga₂O₃ and ZnO) were all about 0.4 eV too shallow (34 to 71% of their depth). HSE06's gaps of GaN and AlN are 8% too narrow, and the other hybrids' 5 to 16% too wide. Oxides' gaps may be further off.", "relaxation_energies": "Missed. 20 were too large by 0.17 eV on average (53% of the measured mean), as an offset and not a factor, and the other hybrids' were larger still. In GaN about 0.07 eV of that comes from how the measured ones are defined. Changes within a host were good to 28%, and those over 0.1 eV had the right sign in 96% of pairs. Ten phonon energies were 37% too low, largely as they leave out the ions beyond the cell.", "light": "Missed. All 16 energies were too low, by 0.45 eV on average (17%; DD-r²SCAN's missed by 12% and HISS's by 11%) and by up to 1.3 in ZnO, though changes over 0.2 eV within a host all had the right sign. Ten widths in GaN were within 11% on average, but their order was unreliable.", "cross_sections": "Missed badly. 30 of 44 got a value. The 16 that release under three times their relaxation energy were off by a median factor of 10, and by up to 10⁵. The other 14 were off by a median factor of about 6,000, and by up to 10¹⁰ or more, nearly all too low, as were all 7 at attractive centres.", "barriers": "Missed. The cross-sections' own had a value for only 11, which missed by 0.02 eV on average, or as much as their size. Of the 16 classical barriers on the curves, 8 were under 0.1 eV, and the rest were 0.12 to 2.3 eV. So a high barrier or a small cross-section here doesn't show that the real capture is slow."}, "known_error": "A random sample, of 69 levels of 25 defects, was repeated in HSE06 in a cell about twice as large, at one k-point. In gaps over 2 eV the levels moved by 0.3% of the gap on average, the relaxation energies by 1.5% of their mean and the barriers by 5% of theirs. In narrower gaps those were 1.3%, 7% and 27%, the last mostly in a few cases. Cross-sections typically moved under twofold, but at worst by over 10⁵ (in Ge). By the later, fuller set of those repeats, about one in nine distances between the minima, and one in seven Huang–Rhys factors, moved by 10% or more. Searching 26 crossings in all coordinates changed their barriers by about 20% of their mean, and lowered 5 by over 0.1 eV. In a small cell, VASP's HSE06 repeated 172 sums of the two relaxation energies to 0.3% of their mean in the wider gaps, and to 0.5% in the narrower. In one more it ended in another electronic state, and was 55% higher. A barrier that rests on an extended curve is rough. Searching 61 defects again, with three times the random moves, found a lower state at 7 of their 183 stable charges (4%).", "definitions": "Q is the mass-weighted distance along the straight line from the higher charge's minimum (x = 0) to the lower's (x = 1). A charge's relaxation energy is its energy at the other's structure above its own minimum. Its phonon energy is from the cell's curvature along Q about that minimum, and its Huang–Rhys factor counts the phonons in its relaxation. A barrier on the curves is the least classical energy at which the two states meet, with the carrier at its band's edge. Tunnelling or a crossing off the line can make a real activation energy far lower, and a repulsive centre's field adds to it. Marcus's is (released − λ)²/4λ, for the mean relaxation energy λ, where the two are within twofold. A capture is inverted if it releases more than the final charge's relaxation energy. Light's energies are vertical ones, between the level and that band's edge. They're given where they lie in the gap and both charges keep the carrier on the defect, and don't show that it glows. A width is at half height, for a Gaussian. It takes one vibration along the line for all those in the cell, and so is narrower than they would give wherever soft and stiff ones both take part. A cross-section is for direct capture by many phonons alone, into one final structure, and is the coefficient over √(3kT/m), with the density-of-states mass. It leaves out capture through excited or hydrogen-like states, other vibrations, Auger capture and light, so a real one can be far larger. The carrier is taken to be in its band, though many oxides trap holes by themselves. A host's atom between the sites, with an empty site beside it, has sometimes just swung aside by about 1 Å, with its bonds whole. A small v is a vacancy.", "notes_with_values_in_HSE06_unless_they_name_another_method": ["Some of these results are doubtful; see the notes after them."], "band_gap_eV": {"HSE06": 1.35, "DD-r²SCAN": 1.48, "HISS": 1.73, "r²SCAN": 1.03}, "level_above_valence_band_eV": {"HSE06": 0.36, "DD-r²SCAN": 0.33, "HISS": 0.52, "r²SCAN": 0.06}, "distance_between_the_minima_u½Å": {"HSE06": 5.14, "DD-r²SCAN": 5.32, "HISS": 4.97, "r²SCAN": 5.38}, "longest_move_of_an_atom_Å": {"HSE06": 0.42, "DD-r²SCAN": 0.42, "HISS": 0.38, "r²SCAN": 0.42}, "part_of_each_relaxation_energy_from_ions_beyond_the_cell_eV": 0.03, "states": [{"charge": 4, "net_spin_μB": 0, "structure_in_HSE06": "One Ga lies between the sites, with 3 P at 2.72 Å and 6 In at 3.12 to 3.41 Å. A 4-fold site of P is empty, 2.08 Å from the Ga.", "relaxation_energy_eV": {"HSE06": 0.32, "DD-r²SCAN": 0.37, "HISS": 0.41, "r²SCAN": 0.31}, "phonon_energy_meV": {"HSE06": 10, "DD-r²SCAN": 10, "HISS": 12, "r²SCAN": 9}, "Huang_Rhys_factor": {"HSE06": 31.0, "DD-r²SCAN": 34.0, "HISS": 34.0, "r²SCAN": 31.0}}, {"charge": 3, "net_spin_μB": 1, "structure_in_HSE06": "One Ga lies between the sites, with 3 P at 2.61 to 2.83 Å and 3 In at 2.86 to 3.09 Å. A 4-fold site of P is empty, 2.05 Å from the Ga.", "relaxation_energy_eV": {"HSE06": 0.19, "DD-r²SCAN": 0.22, "HISS": 0.21, "r²SCAN": 0.19}, "phonon_energy_meV": {"HSE06": 9, "DD-r²SCAN": 10, "HISS": 11, "r²SCAN": 9}, "Huang_Rhys_factor": {"HSE06": 19.0, "DD-r²SCAN": 20.0, "HISS": 17.0, "r²SCAN": 19.0}}], "electron_capture": {"reaction": "Ga_P(+4) + e⁻ → Ga_P(+3)", "centre": "attractive", "energy_released_eV": {"HSE06": 0.99, "DD-r²SCAN": 1.15, "HISS": 1.21, "r²SCAN": 0.97}, "barrier_on_the_curves_eV": {"HSE06": "not found, as the level stops moving", "DD-r²SCAN": "not found, as the level stops moving", "HISS": "not found, as the level stops moving", "r²SCAN": "not found, as the level stops moving"}, "Marcus's_barrier_eV": {"HSE06": 0.52, "DD-r²SCAN": 0.62, "HISS": 0.64, "r²SCAN": 0.51}, "emitted_light_eV": {"HSE06": 0.8, "DD-r²SCAN": 0.93, "HISS": 0.99, "r²SCAN": 0.78}, "its_width_at_0_K_eV": {"HSE06": 0.1, "DD-r²SCAN": 0.09, "HISS": 0.1, "r²SCAN": 0.09}, "absorbed_light_that_frees_the_carrier_eV": {"HSE06": 1.31, "HISS": 1.62}, "no_cross_section": "The curves give none."}, "hole_capture": {"reaction": "Ga_P(+3) + h⁺ → Ga_P(+4)", "centre": "repulsive", "energy_released_eV": {"HSE06": 0.36, "DD-r²SCAN": 0.33, "HISS": 0.52, "r²SCAN": 0.06}, "barrier_on_the_curves_eV": {"HSE06": 0.0, "DD-r²SCAN": 0.0, "HISS": 0.01, "r²SCAN": 0.04}, "Marcus's_barrier_eV": {"HSE06": 0.01, "DD-r²SCAN": 0.0, "HISS": 0.04, "r²SCAN": 0.04}, "emitted_light_eV": {"HISS": 0.11}, "absorbed_light_that_frees_the_carrier_eV": {"HSE06": 0.55, "DD-r²SCAN": 0.55, "HISS": 0.74, "r²SCAN": 0.25}, "direct_multiphonon_cross_section_at_300_K_cm²": {"HSE06": 2.5e-18, "DD-r²SCAN": 2.1e-18, "HISS": 1.9e-18, "r²SCAN": 1.8e-19}, "its_range_among_the_hybrids_in_decades": 0.1, "in_HSE06": {"coupling_eV_per_u½Å": 0.0028, "coupling_taken_at": "Ga_P(+4)", "Sommerfeld_factor_at_300_K": 0.001, "coefficient_at_300_K_cm³_per_s": 3.5e-11, "cross_section_cm²": {"150 K": 4.1e-19, "450 K": 5.2e-18}, "its_activation_energy_near_300_K_eV": 0.05}}, "agreement_between_methods": {"the_level_lies": {"in the gap's lower half": "HSE06, DD-r²SCAN, HISS and r²SCAN"}, "the_electron's_capture_is": {"inverted": "HSE06, DD-r²SCAN, HISS and r²SCAN"}, "the_hole's_capture_is": {"inverted": "HSE06 and HISS", "not inverted": "DD-r²SCAN and r²SCAN"}, "range_of_λ_among_the_hybrids_as_percent_of_its_mean": 19}, "atoms_in_HSE06": {"orbital_that_takes_the_carrier": "By Löwdin's projections at x = 0.5 and one k-point, which can make like atoms differ, it has 29% on Ga1 (mostly p) and 16% on In1 (mostly p), and 7% on the half of the atoms that is furthest from the defect.", "bonds_and_near_distances_that_change_most_Å_from_+4_to_+3": ["In1–Ga1 3.117 → 2.864", "In1–P3 2.537 → 2.656", "P3–Ga1 2.723 → 2.615", "P2–Ga1 2.723 → 2.831", "P1–Ga1 2.723 → 2.827", "In5–P2 2.722 → 2.645"], "columns": "atom | place at x = 0, in Å from the defect's middle | move to x = 1, in Å | moments at x = 0 and 1, in μB | Bader charges likewise", "nearest_atoms": ["Ga1 | -0.60 0.60 -0.60 | 0.00 -0.06 0.00 | 0.00 0.19 | 0.36 0.26", "P1 | 0.54 2.35 -2.35 | 0.03 0.04 -0.04 | 0.00 0.03 | -1.04 -1.00", "P2 | -2.35 2.35 0.54 | -0.04 0.04 0.03 | 0.00 0.03 | -1.04 -1.00", "P3 | -2.35 -0.54 -2.35 | 0.07 -0.01 0.07 | 0.00 0.03 | -1.04 -1.04", "In1 | -1.15 -2.42 -1.15 | 0.28 0.12 0.28 | 0.00 0.24 | 0.90 0.71", "In2 | -1.15 1.15 2.42 | 0.00 -0.01 -0.04 | 0.00 0.01 | 0.90 0.90", "In3 | 2.42 1.15 -1.15 | -0.04 -0.01 0.00 | 0.00 0.01 | 0.90 0.90", "In4 | 2.40 -2.40 2.40 | -0.08 0.04 -0.08 | 0.00 0.04 | 0.93 0.91", "In5 | -3.91 3.91 2.12 | 0.00 -0.01 -0.01 | 0.00 0.03 | 0.98 0.97", "In6 | -3.92 -2.12 -3.91 | 0.07 0.00 0.07 | 0.00 0.01 | 0.98 0.99"]}, "curves_in_HSE06": {"columns": "x | Q in u½Å | the cell's energy in eV above its own minimum, of Ga_P(+4) | of Ga_P(+3). Brackets mark a point that the curve leaves out, as one charge's electrons are changing their state there or before it, and a dash one that wasn't obtained.", "points": ["-2.78 | -14.27 | 2.553 | (2.863)", "-2.06 | -10.57 | 1.399 | (1.811)", "-1.37 | -7.03 | 0.610 | 0.975", "-0.68 | -3.50 | 0.146 | 0.435", "0.00 | 0.00 | 0.000 | 0.164", "0.25 | 1.28 | 0.019 | 0.105", "0.50 | 2.57 | 0.075 | 0.054", "0.75 | 3.85 | 0.168 | 0.015", "1.00 | 5.14 | 0.296 | 0.000", "1.72 | 8.85 | 0.856 | 0.159", "2.38 | 12.22 | (1.567) | 0.608", "3.08 | 15.81 | (2.404) | 1.369", "3.80 | 19.52 | – | 2.295"]}, "repeats": {"HSE06_in_64_sites_at_one_k_point": {"note": "An atom ended 0.3 Å from its start.", "level_above_valence_band_eV": 0.2, "distance_u½Å": 3.79, "relaxation_energies_eV": [0.2, 0.17], "barriers_eV": {"electron": "not found, as the level stops moving", "hole": 0.0}}, "HSE06_in_512_sites_at_one_k_point": {"level_above_valence_band_eV": 0.37, "distance_u½Å": 5.39, "relaxation_energies_eV": [0.36, 0.21], "barriers_eV": {"electron": "not found, as the level stops moving", "hole": 0.0}, "cross_sections_at_300_K_cm²": {"hole": 2.1e-18}}}, "host_crystal": {"primitive_cell_Å": ["2.9534 -2.9534 0.0000", "-2.9534 0.0000 -2.9533", "2.9534 2.9534 0.0000"], "supercell_matrix": [[-3, -6, -3], [-3, 0, 3], [-3, 0, -3]], "nearest_image_Å": 17.7, "means_over_directions_in_r²SCAN": {"optical_permittivity": 9.74, "static_permittivity": 12.7, "mean_longitudinal_optical_phonon_meV": 42}, "masses_of_one_band_and_valley_in_HSE06": {"electron": {"density_of_states": 0.081, "harmonic_mean": 0.081}, "hole": {"density_of_states": 0.68, "harmonic_mean": 0.17}}}, "notes_on_the_results": {"notes_with_values_in_HSE06_unless_they_name_another_method": ["In Ga_P(+4), Ga has left its site.", "This Ga_P(+3) lies 0.02 eV above the lowest that was found at that charge, though at one k-point that may only reflect how it's turned. The level between the two charges' lowest states is at 0.34 eV from the valence band's edge.", "In Ga_P(+3), Ga has left its site.", "Ga_P(+3) is never the lowest charge (a negative U), by at least 0.26 eV: +4 and +1 are equal at 0.07 eV from the valence band's edge.", "In HSE06, DD-r²SCAN, HISS and r²SCAN the level stops moving along the line before it reaches the conduction band. An excited state, which an extended curve may follow, or other motions could still take it there, so this doesn't show that electrons are captured slowly.", "In this host bonds that should be equal can come out slightly unequal. "]}, "run_times": ["HSE06 relaxation and search for lower electronic states in our DFT code, 3 runs (216 atoms): 34 to 57 s each on one H200.", "HSE06 in our DFT code: both charges' relaxations, the points of both curves, and the searches for lower electronic states, 3 runs (64 to 512 atoms): 78 to 1,294 s each on one H200.", "HSE06 relaxation of the perfect supercell, and band edges in the primitive cell, in our DFT code, 3 runs (64 to 512 atoms): 12 to 30 s each on one H200.", "HSE06 electron–phonon couplings with the band edges in our DFT code, 2 runs (216 to 512 atoms): 200 to 1,279 s each on one H200.", "DD-r²SCAN in our DFT code: both charges' relaxations, the points of both curves, and the searches for lower electronic states (216 atoms): 360 s on one H200.", "DD-r²SCAN relaxation of the perfect supercell, and band edges in the primitive cell, in our DFT code (216 atoms): 21 s on one H200.", "HISS in our DFT code: both charges' relaxations, the points of both curves, and the searches for lower electronic states (216 atoms): 319 s on one H200.", "HISS relaxation of the perfect supercell, and band edges in the primitive cell, in our DFT code (216 atoms): 27 s on one H200.", "r²SCAN in our DFT code: both charges' relaxations, the points of both curves, and the searches for lower electronic states (216 atoms): 1,061 s on 32 vCPUs (AMD EPYC).", "r²SCAN relaxation of the perfect supercell, and band edges in the primitive cell, in our DFT code (216 atoms): 27 s on 32 vCPUs (AMD EPYC)."]}